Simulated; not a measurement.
{"formula": "Sr2La2CoFeO8", "space_group": "Pm", "property": "band gap and magnetic moments under pressure", "method": {"name": "r²SCAN+U (U = 2.3 eV on Co and 2.5 eV on Fe), from cells of slightly less and more volume with the shape and atoms relaxed, at 0 K", "program": "dft", "known_error": "In our tests of r²SCAN on nine mostly stiff crystals without moments, the gap's dE/d ln V was on average 1.0 eV from the measured one and its dE/dP 7 meV per GPa, though a soft crystal's error per GPa can be many times that, and those tests say nothing of a magnet's slopes."}, "notes": ["The remaining notes are on the crystal's structure and ground state.", "In our tests on oxides, the gap in r²SCAN with a U missed measured ones by 0.5 eV on average, and was about as often too wide as too narrow.", "r²SCAN+U can choose the wrong magnetic order, or give one to a crystal that really has none.", "With a U, an order of the d orbitals can distort a crystal far more than it really does."], "caution": "Some of these results are doubtful; see the notes after them.", "structure": {"cell": {"a": 5.401, "b": 5.386, "c": 6.97, "beta": 112.72}, "sites": [["Sr", "1a", 0, 0, 0], ["Sr", "1b", 0.209, 0.5, 0.4233], ["La", "1a", 0.6993, 0, 0.4293], ["La", "1b", 0.4928, 0.5, 0.9924], ["Co", "1a", 0.35, 0, 0.7044], ["Fe", "1b", 0.8587, 0.5, 0.72], ["O", "1a", 0.2093, 0, 0.3756], ["O", "1a", 0.5338, 0, 0.0697], ["O", "1b", 0.0218, 0.5, 0.0341], ["O", "1b", 0.6791, 0.5, 0.3655], ["O", "2c", 0.1052, 0.2474, 0.7089], ["O", "2c", 0.6023, 0.25, 0.7163]], "relaxed_in": "r²SCAN+U (U = 2.3 eV on Co and 2.5 eV on Fe)", "starting_structure": "a calculated one from the Materials Project"}, "values": {"gap_slope_with_pressure_meV_per_GPa": 9.7, "gap_slope_with_log_volume_eV": -1.37, "least_direct_gap_slope_with_log_volume_eV": -1.35, "log_moment_slope_with_log_volume": 0.09, "hydrostatic_bulk_modulus_GPa": 141}, "ground_state": {"method": "r²SCAN+U", "program": "dft", "energy_above_hull_meV_per_atom": 20, "band_gap_eV": 0.51, "magnetic_order": "antiferromagnetic"}, "notes_on_the_results": {"notes": ["With 2% less and more volume (steps of 0.02 in ln V), and the shape and atoms relaxed, in the same magnetic order, the pressure changes by +2.96 and −2.66 GPa, which is a bulk modulus of 141 GPa. Each 1% of volume changes a by 0.37%, b by 0.30% and c by 0.35%, and the angles too.", "The r²SCAN+U gap changes by +25 meV when squeezed and by −29 meV when stretched, so dE/d ln V is −1.37 eV and dE/dP is 9.7 meV per GPa.", "The least direct gap changes by +25 meV when squeezed and by −29 meV when stretched, so its dE/d ln V is −1.35 eV and its dE/dP is 9.6 meV per GPa.", "The integral of the spin density's size, which is 0.51 μB per atom, changes by −0.18% when squeezed and by +0.19% when stretched, so d ln m/d ln V is 0.09.", "Its elastic constants didn't settle whether the structure is mechanically stable, and these results are for it with its symmetry kept.", "The remaining notes are on the crystal's structure and ground state.", "The crystal's relaxation began in space group Amm2 with 14 atoms in the primitive cell, and didn't keep that symmetry.", "Another structure of this formula, one from the Materials Project in space group Amm2, lies 19 meV per atom below the crystal."]}, "run_times": {"this_property": ["r²SCAN+U relaxation in a fixed cell, 7 runs (28 atoms, 100 k-points, spin-polarised): from 67 s (1 step) to 3.2 min (5 steps) on 16 vCPUs (AMD EPYC), summing to 17 min.", "r²SCAN+U single point with band energies, 3 runs (28 atoms, 100 k-points, bands at 39 k-points, spin-polarised): 47 to 56 s each on 16 vCPUs (AMD EPYC), summing to 2.6 min.", "Together these used 5.2 vCPU-hours."]}}